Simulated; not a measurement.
{"series": "N on the O site of amorphous Al₂O₃ in a stack of Al₂O₃ on Al₀.₂₅Ga₀.₇₅N(0001), by its depth at interface 2, the N face, (000-1), of Al₀.₂₅Ga₀.₇₅N under Al₂O₃", "what_changes": "its depth, and with it the local bonds and strain, and the potential of any built-in field, which in a glass is an accident of this small cell", "about": "These values are gathered from the members' own records, and the series may have further members that aren't given here. A pair of members is compared in the methods that have both. The methods disagree on it if two put it in opposite orders, each by more than any stated margin, and it's otherwise too close to tell if one is within that margin. Signs are counted likewise. A percentage is null where the mean size is within the margin. Agreement between methods doesn't show that they're right.", "quantities": [{"quantity": "the level +5/+4, in eV over the valence edge of Al₀.₂₅Ga₀.₇₅N", "methods_and_checks": ["Plane-wave PAW DFT, with waves that fade out about a cutoff of 510 eV and end at 561, the one k-point (¼, ¼, ¼) and 0.01 eV of Gaussian smearing. The meta-GGA r²SCAN and the screened hybrid HSE06 each relaxed all the atoms, at a fixed lattice. Each cell is a periodic stack of 200 to 350 atoms or so, and a charge's images are corrected for in a model of layered dielectrics. Each charge has the lowest form that a search found near that site with the charge kept at the defect. Where a level lies outside the stack's gap, one of its charges is only metastable, and may lie several eV over a form that gives its carrier to the bands. A layer's band edges are calculated apart, in the same functional on a k-mesh, and lined up by the potential at its inner atoms. They are the bulk material's, and lack a thin layer's confinement, though a monolayer's are those of the lone sheet. A crystal's have r²SCAN's shift from spin–orbit coupling, which nothing else has, and a glass's lie in the tails of its bands. Against 10 measured levels of dangling bonds at Si and SiC under SiO₂, HSE06 was 0.58 eV off on average (28% of the gap). That failed our check, as it did no better between like cases than predicting no change. On Si its +1/0 levels were on average 0.31 eV too low (28%), and its 0/−1 levels 0.13 eV too high (12%). On SiC those of a C adatom over a second-layer C, which may not be the measured centre, were 2.01 eV too high (62%). On the hollow site, which was tried afterwards, its +1/0 level was 0.43 eV too low (13%), and its 0/−1 level 0.92 eV too high (28%). Against 46 measured levels of main-group defects in bulk crystals, placed in the middle of such stacks' channels, HSE06 gave a value for 43, and was 0.13 eV off on average (7% of the gap). That missed our marks, but beat predicting no change between like cases. Against 24 measured levels of transition metals placed likewise, HSE06 was 0.18 eV off on average (13% of the gap). That passed our check. Against 9 measured levels in insulators, which are less surely assigned, HSE06 gave a value for 7, and was 0.54 eV off on average (8% of the insulator's calculated gap), mostly too low. That missed our marks, but beat predicting no change between like cases. Against 36 measured valence offsets at insulators, HSE06 was 0.73 eV off on average (36% of their size), mostly too low. That missed our marks, but beat predicting no change between like cases. HSE06's isotropic hyperfine couplings were a median of 22% from 9 measured ones. That missed our marks, but beat predicting no change between like cases. On Al₂O₃ on Al₀.₂₅Ga₀.₇₅N(0001): The disorder of so small a cell leaves a built-in field of about 0.6 V/nm in the film, in HSE06, which shifts its levels with depth. The Al₂O₃ has partly ordered, following the crystal, with its O in five planes, so it is no true glass, though its band edges are taken as the glass's."], "members": [{"member": "4.5 Å into the amorphous Al₂O₃ from interface 2, the N face, (000-1), of Al₀.₂₅Ga₀.₇₅N under Al₂O₃ (at O263, which was bonded to three Al)", "note": "In HSE06 these atoms have left their sites in the clean stack, by up to 2.4 Å: in charge +5 and +4, N286 and O227; in charge +3 and +2, O239. The energies and levels of such a charge include that rearrangement.", "HSE06": -0.86, "HISS": -0.79, "TASK": -1.51}, {"member": "2.9 Å into the amorphous Al₂O₃ from interface 2, the N face, (000-1), of Al₀.₂₅Ga₀.₇₅N under Al₂O₃ (at O184, which was bonded to three Al)", "note": "In HSE06 these atoms have left their sites in the clean stack, by up to 2.5 Å: in charge +5 and +4, O185 and Al236; in charge +3, N286 and O185. The energies and levels of such a charge include that rearrangement. A cell of twice the area moves HSE06's energy of charge +4 by +0.24 eV, so the values aren't converged to better than that."}, {"member": "1.1 Å into the amorphous Al₂O₃ from interface 2, the N face, (000-1), of Al₀.₂₅Ga₀.₇₅N under Al₂O₃ (at O187, which was bonded to three Al)", "note": "In HSE06 these atoms have left their sites in the clean stack, by up to 1.6 Å: in charge +5, +4, +3 and +2, N286 and O216. The energies and levels of such a charge include that rearrangement. In HSE06's charge +5 the stack has rebonded well beyond the defect, and an atom over 5 Å away has moved by over 1 Å. Its energy and levels include that rearrangement. In HSE06's charge +5 and +4 two anions have bonded to each other as N₂: the added N and the nitride's own N11. In +5 that molecule is free (1.10 Å), and in +4 (1.17 Å) N11 keeps one of its three bonds to Ga. So those energies and levels include taking an N out of the nitride, and neither is nitrite.", "HSE06": -0.63, "HISS": -0.32, "TASK": -1.06}]}, {"quantity": "the level +4/+3, in eV over the valence edge of Al₀.₂₅Ga₀.₇₅N", "methods_and_checks": ["Plane-wave PAW DFT, with waves that fade out about a cutoff of 510 eV and end at 561, the one k-point (¼, ¼, ¼) and 0.01 eV of Gaussian smearing. The meta-GGA r²SCAN and the screened hybrid HSE06 each relaxed all the atoms, at a fixed lattice. Each cell is a periodic stack of 200 to 350 atoms or so, and a charge's images are corrected for in a model of layered dielectrics. Each charge has the lowest form that a search found near that site with the charge kept at the defect. Where a level lies outside the stack's gap, one of its charges is only metastable, and may lie several eV over a form that gives its carrier to the bands. A layer's band edges are calculated apart, in the same functional on a k-mesh, and lined up by the potential at its inner atoms. They are the bulk material's, and lack a thin layer's confinement, though a monolayer's are those of the lone sheet. A crystal's have r²SCAN's shift from spin–orbit coupling, which nothing else has, and a glass's lie in the tails of its bands. Against 10 measured levels of dangling bonds at Si and SiC under SiO₂, HSE06 was 0.58 eV off on average (28% of the gap). That failed our check, as it did no better between like cases than predicting no change. On Si its +1/0 levels were on average 0.31 eV too low (28%), and its 0/−1 levels 0.13 eV too high (12%). On SiC those of a C adatom over a second-layer C, which may not be the measured centre, were 2.01 eV too high (62%). On the hollow site, which was tried afterwards, its +1/0 level was 0.43 eV too low (13%), and its 0/−1 level 0.92 eV too high (28%). Against 46 measured levels of main-group defects in bulk crystals, placed in the middle of such stacks' channels, HSE06 gave a value for 43, and was 0.13 eV off on average (7% of the gap). That missed our marks, but beat predicting no change between like cases. Against 24 measured levels of transition metals placed likewise, HSE06 was 0.18 eV off on average (13% of the gap). That passed our check. Against 9 measured levels in insulators, which are less surely assigned, HSE06 gave a value for 7, and was 0.54 eV off on average (8% of the insulator's calculated gap), mostly too low. That missed our marks, but beat predicting no change between like cases. Against 36 measured valence offsets at insulators, HSE06 was 0.73 eV off on average (36% of their size), mostly too low. That missed our marks, but beat predicting no change between like cases. HSE06's isotropic hyperfine couplings were a median of 22% from 9 measured ones. That missed our marks, but beat predicting no change between like cases. On Al₂O₃ on Al₀.₂₅Ga₀.₇₅N(0001): The disorder of so small a cell leaves a built-in field of about 0.6 V/nm in the film, in HSE06, which shifts its levels with depth. The Al₂O₃ has partly ordered, following the crystal, with its O in five planes, so it is no true glass, though its band edges are taken as the glass's."], "members": [{"member": "4.5 Å into the amorphous Al₂O₃ from interface 2, the N face, (000-1), of Al₀.₂₅Ga₀.₇₅N under Al₂O₃ (at O263, which was bonded to three Al)", "note": "In HSE06 these atoms have left their sites in the clean stack, by up to 2.4 Å: in charge +5 and +4, N286 and O227; in charge +3 and +2, O239. The energies and levels of such a charge include that rearrangement.", "HISS": -0.09, "TASK": -0.35}, {"member": "2.9 Å into the amorphous Al₂O₃ from interface 2, the N face, (000-1), of Al₀.₂₅Ga₀.₇₅N under Al₂O₃ (at O184, which was bonded to three Al)", "note": "In HSE06 these two charges are never the lowest together. In HSE06 these atoms have left their sites in the clean stack, by up to 2.5 Å: in charge +5 and +4, O185 and Al236; in charge +3, N286 and O185. The energies and levels of such a charge include that rearrangement. A cell of twice the area moves HSE06's energy of charge +4 by +0.24 eV, so the values aren't converged to better than that.", "HSE06": 1.31, "HISS": 1.48, "TASK": 0.34, "r²SCAN": 0.55}, {"member": "1.7 Å into the amorphous Al₂O₃ from interface 2, the N face, (000-1), of Al₀.₂₅Ga₀.₇₅N under Al₂O₃ (at O254, which was bonded to three Al)", "note": "In HSE06 the search found a lower electronic state for charge +3, whose energy is given without a relaxation of its own. In HSE06 these atoms have left their sites in the clean stack, by up to 1.9 Å: in charge +4 and +3, O193 and Al248; in charge +2, O193. The energies and levels of such a charge include that rearrangement. In HSE06's charge +4 the stack has rebonded well beyond the defect, and an atom over 5 Å away has moved by over 1 Å. Its energy and levels include that rearrangement. In HSE06's charge −1 one of the stack's own H atoms has left its bond (N1–H166), which makes another defect. Its energy and levels include that reaction. The starts as nitrite, in charge +5, lay too high to count or didn't keep that charge at the defect, in HSE06 too. A cell of twice the area moves HSE06's energy of charge +3 by +0.50 eV and +2 by +0.24 eV, so the values aren't converged to better than that. In HSE06's charge +4 the atoms that have moved or rebonded reach nearly or right across the cell, so that form may need its own periodic images. ", "HSE06": -0.7, "HISS": -0.36, "TASK": -1.97}, {"member": "1.1 Å into the amorphous Al₂O₃ from interface 2, the N face, (000-1), of Al₀.₂₅Ga₀.₇₅N under Al₂O₃ (at O187, which was bonded to three Al)", "note": "In HSE06 these atoms have left their sites in the clean stack, by up to 1.6 Å: in charge +5, +4, +3 and +2, N286 and O216. The energies and levels of such a charge include that rearrangement. In HSE06's charge +5 the stack has rebonded well beyond the defect, and an atom over 5 Å away has moved by over 1 Å. Its energy and levels include that rearrangement. In HSE06's charge +5 and +4 two anions have bonded to each other as N₂: the added N and the nitride's own N11. In +5 that molecule is free (1.10 Å), and in +4 (1.17 Å) N11 keeps one of its three bonds to Ga. So those energies and levels include taking an N out of the nitride, and neither is nitrite.", "HSE06": -0.1, "HISS": 0.29, "TASK": -0.51, "r²SCAN": -0.64}]}, {"quantity": "the level +3/+2, in eV over the valence edge of Al₀.₂₅Ga₀.₇₅N", "methods_and_checks": ["Plane-wave PAW DFT, with waves that fade out about a cutoff of 510 eV and end at 561, the one k-point (¼, ¼, ¼) and 0.01 eV of Gaussian smearing. The meta-GGA r²SCAN and the screened hybrid HSE06 each relaxed all the atoms, at a fixed lattice. Each cell is a periodic stack of 200 to 350 atoms or so, and a charge's images are corrected for in a model of layered dielectrics. Each charge has the lowest form that a search found near that site with the charge kept at the defect. Where a level lies outside the stack's gap, one of its charges is only metastable, and may lie several eV over a form that gives its carrier to the bands. A layer's band edges are calculated apart, in the same functional on a k-mesh, and lined up by the potential at its inner atoms. They are the bulk material's, and lack a thin layer's confinement, though a monolayer's are those of the lone sheet. A crystal's have r²SCAN's shift from spin–orbit coupling, which nothing else has, and a glass's lie in the tails of its bands. Against 10 measured levels of dangling bonds at Si and SiC under SiO₂, HSE06 was 0.58 eV off on average (28% of the gap). That failed our check, as it did no better between like cases than predicting no change. On Si its +1/0 levels were on average 0.31 eV too low (28%), and its 0/−1 levels 0.13 eV too high (12%). On SiC those of a C adatom over a second-layer C, which may not be the measured centre, were 2.01 eV too high (62%). On the hollow site, which was tried afterwards, its +1/0 level was 0.43 eV too low (13%), and its 0/−1 level 0.92 eV too high (28%). Against 46 measured levels of main-group defects in bulk crystals, placed in the middle of such stacks' channels, HSE06 gave a value for 43, and was 0.13 eV off on average (7% of the gap). That missed our marks, but beat predicting no change between like cases. Against 24 measured levels of transition metals placed likewise, HSE06 was 0.18 eV off on average (13% of the gap). That passed our check. Against 9 measured levels in insulators, which are less surely assigned, HSE06 gave a value for 7, and was 0.54 eV off on average (8% of the insulator's calculated gap), mostly too low. That missed our marks, but beat predicting no change between like cases. Against 36 measured valence offsets at insulators, HSE06 was 0.73 eV off on average (36% of their size), mostly too low. That missed our marks, but beat predicting no change between like cases. HSE06's isotropic hyperfine couplings were a median of 22% from 9 measured ones. That missed our marks, but beat predicting no change between like cases. On Al₂O₃ on Al₀.₂₅Ga₀.₇₅N(0001): The disorder of so small a cell leaves a built-in field of about 0.6 V/nm in the film, in HSE06, which shifts its levels with depth. The Al₂O₃ has partly ordered, following the crystal, with its O in five planes, so it is no true glass, though its band edges are taken as the glass's."], "members": [{"member": "4.5 Å into the amorphous Al₂O₃ from interface 2, the N face, (000-1), of Al₀.₂₅Ga₀.₇₅N under Al₂O₃ (at O263, which was bonded to three Al)", "note": "In HSE06 these atoms have left their sites in the clean stack, by up to 2.4 Å: in charge +5 and +4, N286 and O227; in charge +3 and +2, O239. The energies and levels of such a charge include that rearrangement.", "HSE06": 0.15, "HISS": 0.65, "TASK": -0.44, "r²SCAN": -0.54}, {"member": "2.9 Å into the amorphous Al₂O₃ from interface 2, the N face, (000-1), of Al₀.₂₅Ga₀.₇₅N under Al₂O₃ (at O184, which was bonded to three Al)", "note": "In HSE06 these two charges are never the lowest together. In HSE06 these atoms have left their sites in the clean stack, by up to 2.5 Å: in charge +5 and +4, O185 and Al236; in charge +3, N286 and O185. The energies and levels of such a charge include that rearrangement. A cell of twice the area moves HSE06's energy of charge +4 by +0.24 eV, so the values aren't converged to better than that.", "HSE06": 0.2, "HISS": 0.76, "TASK": -0.03, "r²SCAN": -0.35}, {"member": "1.7 Å into the amorphous Al₂O₃ from interface 2, the N face, (000-1), of Al₀.₂₅Ga₀.₇₅N under Al₂O₃ (at O254, which was bonded to three Al)", "note": "In HSE06 the search found a lower electronic state for charge +3, whose energy is given without a relaxation of its own. In HSE06 these atoms have left their sites in the clean stack, by up to 1.9 Å: in charge +4 and +3, O193 and Al248; in charge +2, O193. The energies and levels of such a charge include that rearrangement. In HSE06's charge +4 the stack has rebonded well beyond the defect, and an atom over 5 Å away has moved by over 1 Å. Its energy and levels include that rearrangement. In HSE06's charge −1 one of the stack's own H atoms has left its bond (N1–H166), which makes another defect. Its energy and levels include that reaction. The starts as nitrite, in charge +5, lay too high to count or didn't keep that charge at the defect, in HSE06 too. A cell of twice the area moves HSE06's energy of charge +3 by +0.50 eV and +2 by +0.24 eV, so the values aren't converged to better than that. In HSE06's charge +4 the atoms that have moved or rebonded reach nearly or right across the cell, so that form may need its own periodic images. ", "HSE06": -0.02, "HISS": 0.27, "TASK": -0.55}, {"member": "1.1 Å into the amorphous Al₂O₃ from interface 2, the N face, (000-1), of Al₀.₂₅Ga₀.₇₅N under Al₂O₃ (at O187, which was bonded to three Al)", "note": "In HSE06 these atoms have left their sites in the clean stack, by up to 1.6 Å: in charge +5, +4, +3 and +2, N286 and O216. The energies and levels of such a charge include that rearrangement. In HSE06's charge +5 the stack has rebonded well beyond the defect, and an atom over 5 Å away has moved by over 1 Å. Its energy and levels include that rearrangement. In HSE06's charge +5 and +4 two anions have bonded to each other as N₂: the added N and the nitride's own N11. In +5 that molecule is free (1.10 Å), and in +4 (1.17 Å) N11 keeps one of its three bonds to Ga. So those energies and levels include taking an N out of the nitride, and neither is nitrite.", "HSE06": 0.34, "HISS": 0.62, "TASK": -0.23, "r²SCAN": -0.27}], "agreement": {"margin": 0.05, "HISS against HSE06": {"on_each_member's_sign": {"agree": 3, "disagree": 0, "too_close_to_tell": 1}, "on_each_pair's_order": {"agree": 3, "disagree": 1, "too_close_to_tell": 2}, "mean_difference": 0.408, "mean_absolute_difference_as_percent_of_the_mean_size": 229.6, "mean_absolute_difference_in_changes_between_members_as_percent_of_their_mean_size": 92.9}, "TASK against HSE06": {"on_each_member's_sign": {"agree": 0, "disagree": 2, "too_close_to_tell": 2}, "on_each_pair's_order": {"agree": 4, "disagree": 1, "too_close_to_tell": 1}, "mean_difference": -0.48, "mean_absolute_difference_as_percent_of_the_mean_size": 270.4, "mean_absolute_difference_in_changes_between_members_as_percent_of_their_mean_size": 99.1}, "r²SCAN against HSE06": {"on_each_member's_sign": {"agree": 0, "disagree": 3}, "on_each_pair's_order": {"agree": 2, "disagree": 0, "too_close_to_tell": 1}, "mean_difference": -0.617, "mean_absolute_difference_as_percent_of_the_mean_size": 268.1, "mean_absolute_difference_in_changes_between_members_as_percent_of_their_mean_size": 73.7}}}, {"quantity": "the level +2/+1, in eV over the valence edge of Al₀.₂₅Ga₀.₇₅N", "methods_and_checks": ["Plane-wave PAW DFT, with waves that fade out about a cutoff of 510 eV and end at 561, the one k-point (¼, ¼, ¼) and 0.01 eV of Gaussian smearing. The meta-GGA r²SCAN and the screened hybrid HSE06 each relaxed all the atoms, at a fixed lattice. Each cell is a periodic stack of 200 to 350 atoms or so, and a charge's images are corrected for in a model of layered dielectrics. Each charge has the lowest form that a search found near that site with the charge kept at the defect. Where a level lies outside the stack's gap, one of its charges is only metastable, and may lie several eV over a form that gives its carrier to the bands. A layer's band edges are calculated apart, in the same functional on a k-mesh, and lined up by the potential at its inner atoms. They are the bulk material's, and lack a thin layer's confinement, though a monolayer's are those of the lone sheet. A crystal's have r²SCAN's shift from spin–orbit coupling, which nothing else has, and a glass's lie in the tails of its bands. Against 10 measured levels of dangling bonds at Si and SiC under SiO₂, HSE06 was 0.58 eV off on average (28% of the gap). That failed our check, as it did no better between like cases than predicting no change. On Si its +1/0 levels were on average 0.31 eV too low (28%), and its 0/−1 levels 0.13 eV too high (12%). On SiC those of a C adatom over a second-layer C, which may not be the measured centre, were 2.01 eV too high (62%). On the hollow site, which was tried afterwards, its +1/0 level was 0.43 eV too low (13%), and its 0/−1 level 0.92 eV too high (28%). Against 46 measured levels of main-group defects in bulk crystals, placed in the middle of such stacks' channels, HSE06 gave a value for 43, and was 0.13 eV off on average (7% of the gap). That missed our marks, but beat predicting no change between like cases. Against 24 measured levels of transition metals placed likewise, HSE06 was 0.18 eV off on average (13% of the gap). That passed our check. Against 9 measured levels in insulators, which are less surely assigned, HSE06 gave a value for 7, and was 0.54 eV off on average (8% of the insulator's calculated gap), mostly too low. That missed our marks, but beat predicting no change between like cases. Against 36 measured valence offsets at insulators, HSE06 was 0.73 eV off on average (36% of their size), mostly too low. That missed our marks, but beat predicting no change between like cases. HSE06's isotropic hyperfine couplings were a median of 22% from 9 measured ones. That missed our marks, but beat predicting no change between like cases. On Al₂O₃ on Al₀.₂₅Ga₀.₇₅N(0001): The disorder of so small a cell leaves a built-in field of about 0.6 V/nm in the film, in HSE06, which shifts its levels with depth. The Al₂O₃ has partly ordered, following the crystal, with its O in five planes, so it is no true glass, though its band edges are taken as the glass's."], "members": [{"member": "4.5 Å into the amorphous Al₂O₃ from interface 2, the N face, (000-1), of Al₀.₂₅Ga₀.₇₅N under Al₂O₃ (at O263, which was bonded to three Al)", "note": "In HSE06 these atoms have left their sites in the clean stack, by up to 2.4 Å: in charge +5 and +4, N286 and O227; in charge +3 and +2, O239. The energies and levels of such a charge include that rearrangement.", "HSE06": 0.22, "HISS": 0.5, "TASK": -1.04, "r²SCAN": -0.57}, {"member": "2.9 Å into the amorphous Al₂O₃ from interface 2, the N face, (000-1), of Al₀.₂₅Ga₀.₇₅N under Al₂O₃ (at O184, which was bonded to three Al)", "note": "In HSE06 these two charges are never the lowest together. In HSE06 these atoms have left their sites in the clean stack, by up to 2.5 Å: in charge +5 and +4, O185 and Al236; in charge +3, N286 and O185. The energies and levels of such a charge include that rearrangement. A cell of twice the area moves HSE06's energy of charge +4 by +0.24 eV, so the values aren't converged to better than that.", "HSE06": 1.59, "HISS": 2.18, "TASK": 0.78, "r²SCAN": 0.9}, {"member": "1.7 Å into the amorphous Al₂O₃ from interface 2, the N face, (000-1), of Al₀.₂₅Ga₀.₇₅N under Al₂O₃ (at O254, which was bonded to three Al)", "note": "In HSE06 these two charges are never the lowest together. In HSE06 the search found a lower electronic state for charge +3, whose energy is given without a relaxation of its own. In HSE06 these atoms have left their sites in the clean stack, by up to 1.9 Å: in charge +4 and +3, O193 and Al248; in charge +2, O193. The energies and levels of such a charge include that rearrangement. In HSE06's charge +4 the stack has rebonded well beyond the defect, and an atom over 5 Å away has moved by over 1 Å. Its energy and levels include that rearrangement. In HSE06's charge −1 one of the stack's own H atoms has left its bond (N1–H166), which makes another defect. Its energy and levels include that reaction. The starts as nitrite, in charge +5, lay too high to count or didn't keep that charge at the defect, in HSE06 too. A cell of twice the area moves HSE06's energy of charge +3 by +0.50 eV and +2 by +0.24 eV, so the values aren't converged to better than that. In HSE06's charge +4 the atoms that have moved or rebonded reach nearly or right across the cell, so that form may need its own periodic images. ", "HSE06": 1.15, "HISS": 1.55, "TASK": 0.37, "r²SCAN": 0.52}, {"member": "1.1 Å into the amorphous Al₂O₃ from interface 2, the N face, (000-1), of Al₀.₂₅Ga₀.₇₅N under Al₂O₃ (at O187, which was bonded to three Al)", "note": "In HSE06 these two charges are never the lowest together. In HSE06 these atoms have left their sites in the clean stack, by up to 1.6 Å: in charge +5, +4, +3 and +2, N286 and O216. The energies and levels of such a charge include that rearrangement. In HSE06's charge +5 the stack has rebonded well beyond the defect, and an atom over 5 Å away has moved by over 1 Å. Its energy and levels include that rearrangement. In HSE06's charge +5 and +4 two anions have bonded to each other as N₂: the added N and the nitride's own N11. In +5 that molecule is free (1.10 Å), and in +4 (1.17 Å) N11 keeps one of its three bonds to Ga. So those energies and levels include taking an N out of the nitride, and neither is nitrite.", "HSE06": 1.01, "HISS": 1.51, "TASK": -0.18, "r²SCAN": 0.31}], "agreement": {"margin": 0.05, "HISS against HSE06": {"on_each_member's_sign": {"agree": 4, "disagree": 0}, "on_each_pair's_order": {"agree": 5, "disagree": 0, "too_close_to_tell": 1}, "mean_difference": 0.443, "mean_absolute_difference_as_percent_of_the_mean_size": 44.6, "mean_absolute_difference_in_changes_between_members_as_percent_of_their_mean_size": 24.2}, "TASK against HSE06": {"on_each_member's_sign": {"agree": 2, "disagree": 2}, "on_each_pair's_order": {"agree": 6, "disagree": 0}, "mean_difference": -1.01, "mean_absolute_difference_as_percent_of_the_mean_size": 101.8, "mean_absolute_difference_in_changes_between_members_as_percent_of_their_mean_size": 42.8}, "r²SCAN against HSE06": {"on_each_member's_sign": {"agree": 3, "disagree": 1}, "on_each_pair's_order": {"agree": 6, "disagree": 0}, "mean_difference": -0.702, "mean_absolute_difference_as_percent_of_the_mean_size": 70.8, "mean_absolute_difference_in_changes_between_members_as_percent_of_their_mean_size": 11.5}}}, {"quantity": "the level +1/0, in eV over the valence edge of Al₀.₂₅Ga₀.₇₅N", "methods_and_checks": ["Plane-wave PAW DFT, with waves that fade out about a cutoff of 510 eV and end at 561, the one k-point (¼, ¼, ¼) and 0.01 eV of Gaussian smearing. The meta-GGA r²SCAN and the screened hybrid HSE06 each relaxed all the atoms, at a fixed lattice. Each cell is a periodic stack of 200 to 350 atoms or so, and a charge's images are corrected for in a model of layered dielectrics. Each charge has the lowest form that a search found near that site with the charge kept at the defect. Where a level lies outside the stack's gap, one of its charges is only metastable, and may lie several eV over a form that gives its carrier to the bands. A layer's band edges are calculated apart, in the same functional on a k-mesh, and lined up by the potential at its inner atoms. They are the bulk material's, and lack a thin layer's confinement, though a monolayer's are those of the lone sheet. A crystal's have r²SCAN's shift from spin–orbit coupling, which nothing else has, and a glass's lie in the tails of its bands. Against 10 measured levels of dangling bonds at Si and SiC under SiO₂, HSE06 was 0.58 eV off on average (28% of the gap). That failed our check, as it did no better between like cases than predicting no change. On Si its +1/0 levels were on average 0.31 eV too low (28%), and its 0/−1 levels 0.13 eV too high (12%). On SiC those of a C adatom over a second-layer C, which may not be the measured centre, were 2.01 eV too high (62%). On the hollow site, which was tried afterwards, its +1/0 level was 0.43 eV too low (13%), and its 0/−1 level 0.92 eV too high (28%). Against 46 measured levels of main-group defects in bulk crystals, placed in the middle of such stacks' channels, HSE06 gave a value for 43, and was 0.13 eV off on average (7% of the gap). That missed our marks, but beat predicting no change between like cases. Against 24 measured levels of transition metals placed likewise, HSE06 was 0.18 eV off on average (13% of the gap). That passed our check. Against 9 measured levels in insulators, which are less surely assigned, HSE06 gave a value for 7, and was 0.54 eV off on average (8% of the insulator's calculated gap), mostly too low. That missed our marks, but beat predicting no change between like cases. Against 36 measured valence offsets at insulators, HSE06 was 0.73 eV off on average (36% of their size), mostly too low. That missed our marks, but beat predicting no change between like cases. HSE06's isotropic hyperfine couplings were a median of 22% from 9 measured ones. That missed our marks, but beat predicting no change between like cases. On Al₂O₃ on Al₀.₂₅Ga₀.₇₅N(0001): The disorder of so small a cell leaves a built-in field of about 0.6 V/nm in the film, in HSE06, which shifts its levels with depth. The Al₂O₃ has partly ordered, following the crystal, with its O in five planes, so it is no true glass, though its band edges are taken as the glass's."], "members": [{"member": "4.5 Å into the amorphous Al₂O₃ from interface 2, the N face, (000-1), of Al₀.₂₅Ga₀.₇₅N under Al₂O₃ (at O263, which was bonded to three Al)", "note": "In HSE06 these atoms have left their sites in the clean stack, by up to 2.4 Å: in charge +5 and +4, N286 and O227; in charge +3 and +2, O239. The energies and levels of such a charge include that rearrangement.", "HSE06": 1.17, "HISS": 1.74, "TASK": 0.81, "r²SCAN": 0.54}, {"member": "2.9 Å into the amorphous Al₂O₃ from interface 2, the N face, (000-1), of Al₀.₂₅Ga₀.₇₅N under Al₂O₃ (at O184, which was bonded to three Al)", "note": "In HSE06 these two charges are never the lowest together. In HSE06 these atoms have left their sites in the clean stack, by up to 2.5 Å: in charge +5 and +4, O185 and Al236; in charge +3, N286 and O185. The energies and levels of such a charge include that rearrangement. A cell of twice the area moves HSE06's energy of charge +4 by +0.24 eV, so the values aren't converged to better than that.", "HSE06": 0.26, "HISS": 0.4, "TASK": -0.52, "r²SCAN": -0.46}, {"member": "1.7 Å into the amorphous Al₂O₃ from interface 2, the N face, (000-1), of Al₀.₂₅Ga₀.₇₅N under Al₂O₃ (at O254, which was bonded to three Al)", "note": "In HSE06 these two charges are never the lowest together. In HSE06 the search found a lower electronic state for charge +3, whose energy is given without a relaxation of its own. In HSE06 these atoms have left their sites in the clean stack, by up to 1.9 Å: in charge +4 and +3, O193 and Al248; in charge +2, O193. The energies and levels of such a charge include that rearrangement. In HSE06's charge +4 the stack has rebonded well beyond the defect, and an atom over 5 Å away has moved by over 1 Å. Its energy and levels include that rearrangement. In HSE06's charge −1 one of the stack's own H atoms has left its bond (N1–H166), which makes another defect. Its energy and levels include that reaction. The starts as nitrite, in charge +5, lay too high to count or didn't keep that charge at the defect, in HSE06 too. A cell of twice the area moves HSE06's energy of charge +3 by +0.50 eV and +2 by +0.24 eV, so the values aren't converged to better than that. In HSE06's charge +4 the atoms that have moved or rebonded reach nearly or right across the cell, so that form may need its own periodic images. ", "HSE06": 0.45, "HISS": 0.77, "TASK": -0.4, "r²SCAN": -0.31}, {"member": "1.1 Å into the amorphous Al₂O₃ from interface 2, the N face, (000-1), of Al₀.₂₅Ga₀.₇₅N under Al₂O₃ (at O187, which was bonded to three Al)", "note": "In HSE06 these two charges are never the lowest together. In HSE06 these atoms have left their sites in the clean stack, by up to 1.6 Å: in charge +5, +4, +3 and +2, N286 and O216. The energies and levels of such a charge include that rearrangement. In HSE06's charge +5 the stack has rebonded well beyond the defect, and an atom over 5 Å away has moved by over 1 Å. Its energy and levels include that rearrangement. In HSE06's charge +5 and +4 two anions have bonded to each other as N₂: the added N and the nitride's own N11. In +5 that molecule is free (1.10 Å), and in +4 (1.17 Å) N11 keeps one of its three bonds to Ga. So those energies and levels include taking an N out of the nitride, and neither is nitrite.", "HSE06": 0.93, "HISS": 1.21, "r²SCAN": 0.15}]}, {"quantity": "the level 0/−1, in eV over the valence edge of Al₀.₂₅Ga₀.₇₅N", "methods_and_checks": ["Plane-wave PAW DFT, with waves that fade out about a cutoff of 510 eV and end at 561, the one k-point (¼, ¼, ¼) and 0.01 eV of Gaussian smearing. The meta-GGA r²SCAN and the screened hybrid HSE06 each relaxed all the atoms, at a fixed lattice. Each cell is a periodic stack of 200 to 350 atoms or so, and a charge's images are corrected for in a model of layered dielectrics. Each charge has the lowest form that a search found near that site with the charge kept at the defect. Where a level lies outside the stack's gap, one of its charges is only metastable, and may lie several eV over a form that gives its carrier to the bands. A layer's band edges are calculated apart, in the same functional on a k-mesh, and lined up by the potential at its inner atoms. They are the bulk material's, and lack a thin layer's confinement, though a monolayer's are those of the lone sheet. A crystal's have r²SCAN's shift from spin–orbit coupling, which nothing else has, and a glass's lie in the tails of its bands. Against 10 measured levels of dangling bonds at Si and SiC under SiO₂, HSE06 was 0.58 eV off on average (28% of the gap). That failed our check, as it did no better between like cases than predicting no change. On Si its +1/0 levels were on average 0.31 eV too low (28%), and its 0/−1 levels 0.13 eV too high (12%). On SiC those of a C adatom over a second-layer C, which may not be the measured centre, were 2.01 eV too high (62%). On the hollow site, which was tried afterwards, its +1/0 level was 0.43 eV too low (13%), and its 0/−1 level 0.92 eV too high (28%). Against 46 measured levels of main-group defects in bulk crystals, placed in the middle of such stacks' channels, HSE06 gave a value for 43, and was 0.13 eV off on average (7% of the gap). That missed our marks, but beat predicting no change between like cases. Against 24 measured levels of transition metals placed likewise, HSE06 was 0.18 eV off on average (13% of the gap). That passed our check. Against 9 measured levels in insulators, which are less surely assigned, HSE06 gave a value for 7, and was 0.54 eV off on average (8% of the insulator's calculated gap), mostly too low. That missed our marks, but beat predicting no change between like cases. Against 36 measured valence offsets at insulators, HSE06 was 0.73 eV off on average (36% of their size), mostly too low. That missed our marks, but beat predicting no change between like cases. HSE06's isotropic hyperfine couplings were a median of 22% from 9 measured ones. That missed our marks, but beat predicting no change between like cases. On Al₂O₃ on Al₀.₂₅Ga₀.₇₅N(0001): The disorder of so small a cell leaves a built-in field of about 0.6 V/nm in the film, in HSE06, which shifts its levels with depth. The Al₂O₃ has partly ordered, following the crystal, with its O in five planes, so it is no true glass, though its band edges are taken as the glass's."], "members": [{"member": "4.5 Å into the amorphous Al₂O₃ from interface 2, the N face, (000-1), of Al₀.₂₅Ga₀.₇₅N under Al₂O₃ (at O263, which was bonded to three Al)", "note": "In HSE06 these atoms have left their sites in the clean stack, by up to 2.4 Å: in charge +5 and +4, N286 and O227; in charge +3 and +2, O239. The energies and levels of such a charge include that rearrangement.", "HSE06": 1.91, "HISS": 2.44, "TASK": 1.35, "r²SCAN": 1.39}, {"member": "2.9 Å into the amorphous Al₂O₃ from interface 2, the N face, (000-1), of Al₀.₂₅Ga₀.₇₅N under Al₂O₃ (at O184, which was bonded to three Al)", "note": "In HSE06 these atoms have left their sites in the clean stack, by up to 2.5 Å: in charge +5 and +4, O185 and Al236; in charge +3, N286 and O185. The energies and levels of such a charge include that rearrangement. A cell of twice the area moves HSE06's energy of charge +4 by +0.24 eV, so the values aren't converged to better than that.", "HSE06": 1.91, "HISS": 2.41, "TASK": 1.34, "r²SCAN": 1.36}, {"member": "1.7 Å into the amorphous Al₂O₃ from interface 2, the N face, (000-1), of Al₀.₂₅Ga₀.₇₅N under Al₂O₃ (at O254, which was bonded to three Al)", "note": "In HSE06 the search found a lower electronic state for charge +3, whose energy is given without a relaxation of its own. In HSE06 these atoms have left their sites in the clean stack, by up to 1.9 Å: in charge +4 and +3, O193 and Al248; in charge +2, O193. The energies and levels of such a charge include that rearrangement. In HSE06's charge +4 the stack has rebonded well beyond the defect, and an atom over 5 Å away has moved by over 1 Å. Its energy and levels include that rearrangement. In HSE06's charge −1 one of the stack's own H atoms has left its bond (N1–H166), which makes another defect. Its energy and levels include that reaction. The starts as nitrite, in charge +5, lay too high to count or didn't keep that charge at the defect, in HSE06 too. A cell of twice the area moves HSE06's energy of charge +3 by +0.50 eV and +2 by +0.24 eV, so the values aren't converged to better than that. In HSE06's charge +4 the atoms that have moved or rebonded reach nearly or right across the cell, so that form may need its own periodic images. ", "HSE06": 1.35, "HISS": 1.84, "TASK": 0.67, "r²SCAN": 0.78}, {"member": "1.1 Å into the amorphous Al₂O₃ from interface 2, the N face, (000-1), of Al₀.₂₅Ga₀.₇₅N under Al₂O₃ (at O187, which was bonded to three Al)", "note": "In HSE06 these atoms have left their sites in the clean stack, by up to 1.6 Å: in charge +5, +4, +3 and +2, N286 and O216. The energies and levels of such a charge include that rearrangement. In HSE06's charge +5 the stack has rebonded well beyond the defect, and an atom over 5 Å away has moved by over 1 Å. Its energy and levels include that rearrangement. In HSE06's charge +5 and +4 two anions have bonded to each other as N₂: the added N and the nitride's own N11. In +5 that molecule is free (1.10 Å), and in +4 (1.17 Å) N11 keeps one of its three bonds to Ga. So those energies and levels include taking an N out of the nitride, and neither is nitrite.", "HSE06": 2.17, "HISS": 2.62, "r²SCAN": 1.66}]}, {"quantity": "the formation energy of charge +5, in eV, with atoms exchanged with their elements and the Fermi level at the valence edge of Al₀.₂₅Ga₀.₇₅N", "methods_and_checks": ["Plane-wave PAW DFT, with waves that fade out about a cutoff of 510 eV and end at 561, the one k-point (¼, ¼, ¼) and 0.01 eV of Gaussian smearing. The meta-GGA r²SCAN and the screened hybrid HSE06 each relaxed all the atoms, at a fixed lattice. Each cell is a periodic stack of 200 to 350 atoms or so, and a charge's images are corrected for in a model of layered dielectrics. Each charge has the lowest form that a search found near that site with the charge kept at the defect. Where a level lies outside the stack's gap, one of its charges is only metastable, and may lie several eV over a form that gives its carrier to the bands. A layer's band edges are calculated apart, in the same functional on a k-mesh, and lined up by the potential at its inner atoms. They are the bulk material's, and lack a thin layer's confinement, though a monolayer's are those of the lone sheet. A crystal's have r²SCAN's shift from spin–orbit coupling, which nothing else has, and a glass's lie in the tails of its bands. Against 10 measured levels of dangling bonds at Si and SiC under SiO₂, HSE06 was 0.58 eV off on average (28% of the gap). That failed our check, as it did no better between like cases than predicting no change. On Si its +1/0 levels were on average 0.31 eV too low (28%), and its 0/−1 levels 0.13 eV too high (12%). On SiC those of a C adatom over a second-layer C, which may not be the measured centre, were 2.01 eV too high (62%). On the hollow site, which was tried afterwards, its +1/0 level was 0.43 eV too low (13%), and its 0/−1 level 0.92 eV too high (28%). Against 46 measured levels of main-group defects in bulk crystals, placed in the middle of such stacks' channels, HSE06 gave a value for 43, and was 0.13 eV off on average (7% of the gap). That missed our marks, but beat predicting no change between like cases. Against 24 measured levels of transition metals placed likewise, HSE06 was 0.18 eV off on average (13% of the gap). That passed our check. Against 9 measured levels in insulators, which are less surely assigned, HSE06 gave a value for 7, and was 0.54 eV off on average (8% of the insulator's calculated gap), mostly too low. That missed our marks, but beat predicting no change between like cases. Against 36 measured valence offsets at insulators, HSE06 was 0.73 eV off on average (36% of their size), mostly too low. That missed our marks, but beat predicting no change between like cases. HSE06's isotropic hyperfine couplings were a median of 22% from 9 measured ones. That missed our marks, but beat predicting no change between like cases. On Al₂O₃ on Al₀.₂₅Ga₀.₇₅N(0001): The disorder of so small a cell leaves a built-in field of about 0.6 V/nm in the film, in HSE06, which shifts its levels with depth. The Al₂O₃ has partly ordered, following the crystal, with its O in five planes, so it is no true glass, though its band edges are taken as the glass's."], "members": [{"member": "4.5 Å into the amorphous Al₂O₃ from interface 2, the N face, (000-1), of Al₀.₂₅Ga₀.₇₅N under Al₂O₃ (at O263, which was bonded to three Al)", "note": "In HSE06 these atoms have left their sites in the clean stack, by up to 2.4 Å: in charge +5 and +4, N286 and O227; in charge +3 and +2, O239. The energies and levels of such a charge include that rearrangement.", "HSE06": 4.51, "HISS": 3.2, "r²SCAN": 7.54}, {"member": "2.9 Å into the amorphous Al₂O₃ from interface 2, the N face, (000-1), of Al₀.₂₅Ga₀.₇₅N under Al₂O₃ (at O184, which was bonded to three Al)", "note": "In HSE06 these atoms have left their sites in the clean stack, by up to 2.5 Å: in charge +5 and +4, O185 and Al236; in charge +3, N286 and O185. The energies and levels of such a charge include that rearrangement. A cell of twice the area moves HSE06's energy of charge +4 by +0.24 eV, so the values aren't converged to better than that.", "HISS": -0.03}, {"member": "1.1 Å into the amorphous Al₂O₃ from interface 2, the N face, (000-1), of Al₀.₂₅Ga₀.₇₅N under Al₂O₃ (at O187, which was bonded to three Al)", "note": "In HSE06 these atoms have left their sites in the clean stack, by up to 1.6 Å: in charge +5, +4, +3 and +2, N286 and O216. The energies and levels of such a charge include that rearrangement. In HSE06's charge +5 the stack has rebonded well beyond the defect, and an atom over 5 Å away has moved by over 1 Å. Its energy and levels include that rearrangement. In HSE06's charge +5 and +4 two anions have bonded to each other as N₂: the added N and the nitride's own N11. In +5 that molecule is free (1.10 Å), and in +4 (1.17 Å) N11 keeps one of its three bonds to Ga. So those energies and levels include taking an N out of the nitride, and neither is nitrite.", "HSE06": 3.22, "HISS": 1.57}]}, {"quantity": "the formation energy of charge +4, in eV, with atoms exchanged with their elements and the Fermi level at the valence edge of Al₀.₂₅Ga₀.₇₅N", "methods_and_checks": ["Plane-wave PAW DFT, with waves that fade out about a cutoff of 510 eV and end at 561, the one k-point (¼, ¼, ¼) and 0.01 eV of Gaussian smearing. The meta-GGA r²SCAN and the screened hybrid HSE06 each relaxed all the atoms, at a fixed lattice. Each cell is a periodic stack of 200 to 350 atoms or so, and a charge's images are corrected for in a model of layered dielectrics. Each charge has the lowest form that a search found near that site with the charge kept at the defect. Where a level lies outside the stack's gap, one of its charges is only metastable, and may lie several eV over a form that gives its carrier to the bands. A layer's band edges are calculated apart, in the same functional on a k-mesh, and lined up by the potential at its inner atoms. They are the bulk material's, and lack a thin layer's confinement, though a monolayer's are those of the lone sheet. A crystal's have r²SCAN's shift from spin–orbit coupling, which nothing else has, and a glass's lie in the tails of its bands. Against 10 measured levels of dangling bonds at Si and SiC under SiO₂, HSE06 was 0.58 eV off on average (28% of the gap). That failed our check, as it did no better between like cases than predicting no change. On Si its +1/0 levels were on average 0.31 eV too low (28%), and its 0/−1 levels 0.13 eV too high (12%). On SiC those of a C adatom over a second-layer C, which may not be the measured centre, were 2.01 eV too high (62%). On the hollow site, which was tried afterwards, its +1/0 level was 0.43 eV too low (13%), and its 0/−1 level 0.92 eV too high (28%). Against 46 measured levels of main-group defects in bulk crystals, placed in the middle of such stacks' channels, HSE06 gave a value for 43, and was 0.13 eV off on average (7% of the gap). That missed our marks, but beat predicting no change between like cases. Against 24 measured levels of transition metals placed likewise, HSE06 was 0.18 eV off on average (13% of the gap). That passed our check. Against 9 measured levels in insulators, which are less surely assigned, HSE06 gave a value for 7, and was 0.54 eV off on average (8% of the insulator's calculated gap), mostly too low. That missed our marks, but beat predicting no change between like cases. Against 36 measured valence offsets at insulators, HSE06 was 0.73 eV off on average (36% of their size), mostly too low. That missed our marks, but beat predicting no change between like cases. HSE06's isotropic hyperfine couplings were a median of 22% from 9 measured ones. That missed our marks, but beat predicting no change between like cases. On Al₂O₃ on Al₀.₂₅Ga₀.₇₅N(0001): The disorder of so small a cell leaves a built-in field of about 0.6 V/nm in the film, in HSE06, which shifts its levels with depth. The Al₂O₃ has partly ordered, following the crystal, with its O in five planes, so it is no true glass, though its band edges are taken as the glass's."], "members": [{"member": "4.5 Å into the amorphous Al₂O₃ from interface 2, the N face, (000-1), of Al₀.₂₅Ga₀.₇₅N under Al₂O₃ (at O263, which was bonded to three Al)", "note": "In HSE06 these atoms have left their sites in the clean stack, by up to 2.4 Å: in charge +5 and +4, N286 and O227; in charge +3 and +2, O239. The energies and levels of such a charge include that rearrangement.", "HSE06": 3.66, "HISS": 2.41}, {"member": "2.9 Å into the amorphous Al₂O₃ from interface 2, the N face, (000-1), of Al₀.₂₅Ga₀.₇₅N under Al₂O₃ (at O184, which was bonded to three Al)", "note": "In HSE06 these atoms have left their sites in the clean stack, by up to 2.5 Å: in charge +5 and +4, O185 and Al236; in charge +3, N286 and O185. The energies and levels of such a charge include that rearrangement. A cell of twice the area moves HSE06's energy of charge +4 by +0.24 eV, so the values aren't converged to better than that.", "HSE06": 2.3, "HISS": 0.92, "r²SCAN": 4.99}, {"member": "1.7 Å into the amorphous Al₂O₃ from interface 2, the N face, (000-1), of Al₀.₂₅Ga₀.₇₅N under Al₂O₃ (at O254, which was bonded to three Al)", "note": "In HSE06 the search found a lower electronic state for charge +3, whose energy is given without a relaxation of its own. In HSE06 these atoms have left their sites in the clean stack, by up to 1.9 Å: in charge +4 and +3, O193 and Al248; in charge +2, O193. The energies and levels of such a charge include that rearrangement. In HSE06's charge +4 the stack has rebonded well beyond the defect, and an atom over 5 Å away has moved by over 1 Å. Its energy and levels include that rearrangement. In HSE06's charge −1 one of the stack's own H atoms has left its bond (N1–H166), which makes another defect. Its energy and levels include that reaction. The starts as nitrite, in charge +5, lay too high to count or didn't keep that charge at the defect, in HSE06 too. A cell of twice the area moves HSE06's energy of charge +3 by +0.50 eV and +2 by +0.24 eV, so the values aren't converged to better than that. In HSE06's charge +4 the atoms that have moved or rebonded reach nearly or right across the cell, so that form may need its own periodic images. ", "HSE06": 4.31, "HISS": 3.0}, {"member": "1.1 Å into the amorphous Al₂O₃ from interface 2, the N face, (000-1), of Al₀.₂₅Ga₀.₇₅N under Al₂O₃ (at O187, which was bonded to three Al)", "note": "In HSE06 these atoms have left their sites in the clean stack, by up to 1.6 Å: in charge +5, +4, +3 and +2, N286 and O216. The energies and levels of such a charge include that rearrangement. In HSE06's charge +5 the stack has rebonded well beyond the defect, and an atom over 5 Å away has moved by over 1 Å. Its energy and levels include that rearrangement. In HSE06's charge +5 and +4 two anions have bonded to each other as N₂: the added N and the nitride's own N11. In +5 that molecule is free (1.10 Å), and in +4 (1.17 Å) N11 keeps one of its three bonds to Ga. So those energies and levels include taking an N out of the nitride, and neither is nitrite.", "HSE06": 2.59, "HISS": 1.25, "r²SCAN": 5.15}], "agreement": {"margin": 0.05, "all methods": {"on_each_member's_sign": {"agree": 4, "disagree": 0}, "on_each_pair's_order": {"agree": 6, "disagree": 0}}, "HISS against HSE06": {"on_each_member's_sign": {"agree": 4, "disagree": 0}, "on_each_pair's_order": {"agree": 6, "disagree": 0}, "mean_difference": -1.32, "mean_absolute_difference_as_percent_of_the_mean_size": 41.1, "mean_absolute_difference_in_changes_between_members_as_percent_of_their_mean_size": 5.9}, "r²SCAN against HSE06": {"on_each_member's_sign": {"agree": 2, "disagree": 0}, "on_each_pair's_order": {"agree": 1, "disagree": 0}, "mean_difference": 2.63, "mean_absolute_difference_as_percent_of_the_mean_size": 107.4, "mean_absolute_difference_in_changes_between_members_as_percent_of_their_mean_size": 44.8}}}, {"quantity": "the formation energy of charge +3, in eV, with atoms exchanged with their elements and the Fermi level at the valence edge of Al₀.₂₅Ga₀.₇₅N", "methods_and_checks": ["Plane-wave PAW DFT, with waves that fade out about a cutoff of 510 eV and end at 561, the one k-point (¼, ¼, ¼) and 0.01 eV of Gaussian smearing. The meta-GGA r²SCAN and the screened hybrid HSE06 each relaxed all the atoms, at a fixed lattice. Each cell is a periodic stack of 200 to 350 atoms or so, and a charge's images are corrected for in a model of layered dielectrics. Each charge has the lowest form that a search found near that site with the charge kept at the defect. Where a level lies outside the stack's gap, one of its charges is only metastable, and may lie several eV over a form that gives its carrier to the bands. A layer's band edges are calculated apart, in the same functional on a k-mesh, and lined up by the potential at its inner atoms. They are the bulk material's, and lack a thin layer's confinement, though a monolayer's are those of the lone sheet. A crystal's have r²SCAN's shift from spin–orbit coupling, which nothing else has, and a glass's lie in the tails of its bands. Against 10 measured levels of dangling bonds at Si and SiC under SiO₂, HSE06 was 0.58 eV off on average (28% of the gap). That failed our check, as it did no better between like cases than predicting no change. On Si its +1/0 levels were on average 0.31 eV too low (28%), and its 0/−1 levels 0.13 eV too high (12%). On SiC those of a C adatom over a second-layer C, which may not be the measured centre, were 2.01 eV too high (62%). On the hollow site, which was tried afterwards, its +1/0 level was 0.43 eV too low (13%), and its 0/−1 level 0.92 eV too high (28%). Against 46 measured levels of main-group defects in bulk crystals, placed in the middle of such stacks' channels, HSE06 gave a value for 43, and was 0.13 eV off on average (7% of the gap). That missed our marks, but beat predicting no change between like cases. Against 24 measured levels of transition metals placed likewise, HSE06 was 0.18 eV off on average (13% of the gap). That passed our check. Against 9 measured levels in insulators, which are less surely assigned, HSE06 gave a value for 7, and was 0.54 eV off on average (8% of the insulator's calculated gap), mostly too low. That missed our marks, but beat predicting no change between like cases. Against 36 measured valence offsets at insulators, HSE06 was 0.73 eV off on average (36% of their size), mostly too low. That missed our marks, but beat predicting no change between like cases. HSE06's isotropic hyperfine couplings were a median of 22% from 9 measured ones. That missed our marks, but beat predicting no change between like cases. On Al₂O₃ on Al₀.₂₅Ga₀.₇₅N(0001): The disorder of so small a cell leaves a built-in field of about 0.6 V/nm in the film, in HSE06, which shifts its levels with depth. The Al₂O₃ has partly ordered, following the crystal, with its O in five planes, so it is no true glass, though its band edges are taken as the glass's."], "members": [{"member": "4.5 Å into the amorphous Al₂O₃ from interface 2, the N face, (000-1), of Al₀.₂₅Ga₀.₇₅N under Al₂O₃ (at O263, which was bonded to three Al)", "note": "In HSE06 these atoms have left their sites in the clean stack, by up to 2.4 Å: in charge +5 and +4, N286 and O227; in charge +3 and +2, O239. The energies and levels of such a charge include that rearrangement.", "HSE06": 3.55, "HISS": 2.32, "r²SCAN": 5.62}, {"member": "2.9 Å into the amorphous Al₂O₃ from interface 2, the N face, (000-1), of Al₀.₂₅Ga₀.₇₅N under Al₂O₃ (at O184, which was bonded to three Al)", "note": "In HSE06 these atoms have left their sites in the clean stack, by up to 2.5 Å: in charge +5 and +4, O185 and Al236; in charge +3, N286 and O185. The energies and levels of such a charge include that rearrangement. A cell of twice the area moves HSE06's energy of charge +4 by +0.24 eV, so the values aren't converged to better than that.", "HSE06": 3.62, "HISS": 2.41, "r²SCAN": 5.54}, {"member": "1.7 Å into the amorphous Al₂O₃ from interface 2, the N face, (000-1), of Al₀.₂₅Ga₀.₇₅N under Al₂O₃ (at O254, which was bonded to three Al)", "note": "In HSE06 the search found a lower electronic state for charge +3, whose energy is given without a relaxation of its own. In HSE06 these atoms have left their sites in the clean stack, by up to 1.9 Å: in charge +4 and +3, O193 and Al248; in charge +2, O193. The energies and levels of such a charge include that rearrangement. In HSE06's charge +4 the stack has rebonded well beyond the defect, and an atom over 5 Å away has moved by over 1 Å. Its energy and levels include that rearrangement. In HSE06's charge −1 one of the stack's own H atoms has left its bond (N1–H166), which makes another defect. Its energy and levels include that reaction. The starts as nitrite, in charge +5, lay too high to count or didn't keep that charge at the defect, in HSE06 too. A cell of twice the area moves HSE06's energy of charge +3 by +0.50 eV and +2 by +0.24 eV, so the values aren't converged to better than that. In HSE06's charge +4 the atoms that have moved or rebonded reach nearly or right across the cell, so that form may need its own periodic images. ", "HSE06": 3.61, "HISS": 2.64}, {"member": "1.1 Å into the amorphous Al₂O₃ from interface 2, the N face, (000-1), of Al₀.₂₅Ga₀.₇₅N under Al₂O₃ (at O187, which was bonded to three Al)", "note": "In HSE06 these atoms have left their sites in the clean stack, by up to 1.6 Å: in charge +5, +4, +3 and +2, N286 and O216. The energies and levels of such a charge include that rearrangement. In HSE06's charge +5 the stack has rebonded well beyond the defect, and an atom over 5 Å away has moved by over 1 Å. Its energy and levels include that rearrangement. In HSE06's charge +5 and +4 two anions have bonded to each other as N₂: the added N and the nitride's own N11. In +5 that molecule is free (1.10 Å), and in +4 (1.17 Å) N11 keeps one of its three bonds to Ga. So those energies and levels include taking an N out of the nitride, and neither is nitrite.", "HSE06": 2.49, "HISS": 1.54, "r²SCAN": 4.5}], "agreement": {"margin": 0.05, "all methods": {"on_each_member's_sign": {"agree": 4, "disagree": 0}, "on_each_pair's_order": {"agree": 4, "disagree": 1, "too_close_to_tell": 1}}, "HISS against HSE06": {"on_each_member's_sign": {"agree": 4, "disagree": 0}, "on_each_pair's_order": {"agree": 5, "disagree": 0, "too_close_to_tell": 1}, "mean_difference": -1.09, "mean_absolute_difference_as_percent_of_the_mean_size": 32.9, "mean_absolute_difference_in_changes_between_members_as_percent_of_their_mean_size": 31.3}, "r²SCAN against HSE06": {"on_each_member's_sign": {"agree": 3, "disagree": 0}, "on_each_pair's_order": {"agree": 2, "disagree": 1}, "mean_difference": 2.0, "mean_absolute_difference_as_percent_of_the_mean_size": 62.1, "mean_absolute_difference_in_changes_between_members_as_percent_of_their_mean_size": 13.3}}}, {"quantity": "the formation energy of charge +2, in eV, with atoms exchanged with their elements and the Fermi level at the valence edge of Al₀.₂₅Ga₀.₇₅N", "methods_and_checks": ["Plane-wave PAW DFT, with waves that fade out about a cutoff of 510 eV and end at 561, the one k-point (¼, ¼, ¼) and 0.01 eV of Gaussian smearing. The meta-GGA r²SCAN and the screened hybrid HSE06 each relaxed all the atoms, at a fixed lattice. Each cell is a periodic stack of 200 to 350 atoms or so, and a charge's images are corrected for in a model of layered dielectrics. Each charge has the lowest form that a search found near that site with the charge kept at the defect. Where a level lies outside the stack's gap, one of its charges is only metastable, and may lie several eV over a form that gives its carrier to the bands. A layer's band edges are calculated apart, in the same functional on a k-mesh, and lined up by the potential at its inner atoms. They are the bulk material's, and lack a thin layer's confinement, though a monolayer's are those of the lone sheet. A crystal's have r²SCAN's shift from spin–orbit coupling, which nothing else has, and a glass's lie in the tails of its bands. Against 10 measured levels of dangling bonds at Si and SiC under SiO₂, HSE06 was 0.58 eV off on average (28% of the gap). That failed our check, as it did no better between like cases than predicting no change. On Si its +1/0 levels were on average 0.31 eV too low (28%), and its 0/−1 levels 0.13 eV too high (12%). On SiC those of a C adatom over a second-layer C, which may not be the measured centre, were 2.01 eV too high (62%). On the hollow site, which was tried afterwards, its +1/0 level was 0.43 eV too low (13%), and its 0/−1 level 0.92 eV too high (28%). Against 46 measured levels of main-group defects in bulk crystals, placed in the middle of such stacks' channels, HSE06 gave a value for 43, and was 0.13 eV off on average (7% of the gap). That missed our marks, but beat predicting no change between like cases. Against 24 measured levels of transition metals placed likewise, HSE06 was 0.18 eV off on average (13% of the gap). That passed our check. Against 9 measured levels in insulators, which are less surely assigned, HSE06 gave a value for 7, and was 0.54 eV off on average (8% of the insulator's calculated gap), mostly too low. That missed our marks, but beat predicting no change between like cases. Against 36 measured valence offsets at insulators, HSE06 was 0.73 eV off on average (36% of their size), mostly too low. That missed our marks, but beat predicting no change between like cases. HSE06's isotropic hyperfine couplings were a median of 22% from 9 measured ones. That missed our marks, but beat predicting no change between like cases. On Al₂O₃ on Al₀.₂₅Ga₀.₇₅N(0001): The disorder of so small a cell leaves a built-in field of about 0.6 V/nm in the film, in HSE06, which shifts its levels with depth. The Al₂O₃ has partly ordered, following the crystal, with its O in five planes, so it is no true glass, though its band edges are taken as the glass's."], "members": [{"member": "4.5 Å into the amorphous Al₂O₃ from interface 2, the N face, (000-1), of Al₀.₂₅Ga₀.₇₅N under Al₂O₃ (at O263, which was bonded to three Al)", "note": "In HSE06 these atoms have left their sites in the clean stack, by up to 2.4 Å: in charge +5 and +4, N286 and O227; in charge +3 and +2, O239. The energies and levels of such a charge include that rearrangement.", "HSE06": 3.7, "HISS": 2.97, "r²SCAN": 5.08}, {"member": "2.9 Å into the amorphous Al₂O₃ from interface 2, the N face, (000-1), of Al₀.₂₅Ga₀.₇₅N under Al₂O₃ (at O184, which was bonded to three Al)", "note": "In HSE06 these atoms have left their sites in the clean stack, by up to 2.5 Å: in charge +5 and +4, O185 and Al236; in charge +3, N286 and O185. The energies and levels of such a charge include that rearrangement. A cell of twice the area moves HSE06's energy of charge +4 by +0.24 eV, so the values aren't converged to better than that.", "HSE06": 3.81, "HISS": 3.17, "r²SCAN": 5.18}, {"member": "1.7 Å into the amorphous Al₂O₃ from interface 2, the N face, (000-1), of Al₀.₂₅Ga₀.₇₅N under Al₂O₃ (at O254, which was bonded to three Al)", "note": "In HSE06 the search found a lower electronic state for charge +3, whose energy is given without a relaxation of its own. In HSE06 these atoms have left their sites in the clean stack, by up to 1.9 Å: in charge +4 and +3, O193 and Al248; in charge +2, O193. The energies and levels of such a charge include that rearrangement. In HSE06's charge +4 the stack has rebonded well beyond the defect, and an atom over 5 Å away has moved by over 1 Å. Its energy and levels include that rearrangement. In HSE06's charge −1 one of the stack's own H atoms has left its bond (N1–H166), which makes another defect. Its energy and levels include that reaction. The starts as nitrite, in charge +5, lay too high to count or didn't keep that charge at the defect, in HSE06 too. A cell of twice the area moves HSE06's energy of charge +3 by +0.50 eV and +2 by +0.24 eV, so the values aren't converged to better than that. In HSE06's charge +4 the atoms that have moved or rebonded reach nearly or right across the cell, so that form may need its own periodic images. ", "HSE06": 3.59, "HISS": 2.91, "r²SCAN": 4.95}, {"member": "1.1 Å into the amorphous Al₂O₃ from interface 2, the N face, (000-1), of Al₀.₂₅Ga₀.₇₅N under Al₂O₃ (at O187, which was bonded to three Al)", "note": "In HSE06 these atoms have left their sites in the clean stack, by up to 1.6 Å: in charge +5, +4, +3 and +2, N286 and O216. The energies and levels of such a charge include that rearrangement. In HSE06's charge +5 the stack has rebonded well beyond the defect, and an atom over 5 Å away has moved by over 1 Å. Its energy and levels include that rearrangement. In HSE06's charge +5 and +4 two anions have bonded to each other as N₂: the added N and the nitride's own N11. In +5 that molecule is free (1.10 Å), and in +4 (1.17 Å) N11 keeps one of its three bonds to Ga. So those energies and levels include taking an N out of the nitride, and neither is nitrite.", "HSE06": 2.84, "HISS": 2.17, "r²SCAN": 4.24}], "agreement": {"margin": 0.05, "all methods": {"on_each_member's_sign": {"agree": 4, "disagree": 0}, "on_each_pair's_order": {"agree": 6, "disagree": 0}}, "HISS against HSE06": {"on_each_member's_sign": {"agree": 4, "disagree": 0}, "on_each_pair's_order": {"agree": 6, "disagree": 0}, "mean_difference": -0.68, "mean_absolute_difference_as_percent_of_the_mean_size": 19.5, "mean_absolute_difference_in_changes_between_members_as_percent_of_their_mean_size": 9.3}, "r²SCAN against HSE06": {"on_each_member's_sign": {"agree": 4, "disagree": 0}, "on_each_pair's_order": {"agree": 6, "disagree": 0}, "mean_difference": 1.38, "mean_absolute_difference_as_percent_of_the_mean_size": 39.5, "mean_absolute_difference_in_changes_between_members_as_percent_of_their_mean_size": 4.3}}}, {"quantity": "the formation energy of charge +1, in eV, with atoms exchanged with their elements and the Fermi level at the valence edge of Al₀.₂₅Ga₀.₇₅N", "methods_and_checks": ["Plane-wave PAW DFT, with waves that fade out about a cutoff of 510 eV and end at 561, the one k-point (¼, ¼, ¼) and 0.01 eV of Gaussian smearing. The meta-GGA r²SCAN and the screened hybrid HSE06 each relaxed all the atoms, at a fixed lattice. Each cell is a periodic stack of 200 to 350 atoms or so, and a charge's images are corrected for in a model of layered dielectrics. Each charge has the lowest form that a search found near that site with the charge kept at the defect. Where a level lies outside the stack's gap, one of its charges is only metastable, and may lie several eV over a form that gives its carrier to the bands. A layer's band edges are calculated apart, in the same functional on a k-mesh, and lined up by the potential at its inner atoms. They are the bulk material's, and lack a thin layer's confinement, though a monolayer's are those of the lone sheet. A crystal's have r²SCAN's shift from spin–orbit coupling, which nothing else has, and a glass's lie in the tails of its bands. Against 10 measured levels of dangling bonds at Si and SiC under SiO₂, HSE06 was 0.58 eV off on average (28% of the gap). That failed our check, as it did no better between like cases than predicting no change. On Si its +1/0 levels were on average 0.31 eV too low (28%), and its 0/−1 levels 0.13 eV too high (12%). On SiC those of a C adatom over a second-layer C, which may not be the measured centre, were 2.01 eV too high (62%). On the hollow site, which was tried afterwards, its +1/0 level was 0.43 eV too low (13%), and its 0/−1 level 0.92 eV too high (28%). Against 46 measured levels of main-group defects in bulk crystals, placed in the middle of such stacks' channels, HSE06 gave a value for 43, and was 0.13 eV off on average (7% of the gap). That missed our marks, but beat predicting no change between like cases. Against 24 measured levels of transition metals placed likewise, HSE06 was 0.18 eV off on average (13% of the gap). That passed our check. Against 9 measured levels in insulators, which are less surely assigned, HSE06 gave a value for 7, and was 0.54 eV off on average (8% of the insulator's calculated gap), mostly too low. That missed our marks, but beat predicting no change between like cases. Against 36 measured valence offsets at insulators, HSE06 was 0.73 eV off on average (36% of their size), mostly too low. That missed our marks, but beat predicting no change between like cases. HSE06's isotropic hyperfine couplings were a median of 22% from 9 measured ones. That missed our marks, but beat predicting no change between like cases. On Al₂O₃ on Al₀.₂₅Ga₀.₇₅N(0001): The disorder of so small a cell leaves a built-in field of about 0.6 V/nm in the film, in HSE06, which shifts its levels with depth. The Al₂O₃ has partly ordered, following the crystal, with its O in five planes, so it is no true glass, though its band edges are taken as the glass's."], "members": [{"member": "4.5 Å into the amorphous Al₂O₃ from interface 2, the N face, (000-1), of Al₀.₂₅Ga₀.₇₅N under Al₂O₃ (at O263, which was bonded to three Al)", "note": "In HSE06 these atoms have left their sites in the clean stack, by up to 2.4 Å: in charge +5 and +4, N286 and O227; in charge +3 and +2, O239. The energies and levels of such a charge include that rearrangement.", "HSE06": 3.92, "HISS": 3.47, "r²SCAN": 4.51}, {"member": "2.9 Å into the amorphous Al₂O₃ from interface 2, the N face, (000-1), of Al₀.₂₅Ga₀.₇₅N under Al₂O₃ (at O184, which was bonded to three Al)", "note": "In HSE06 these atoms have left their sites in the clean stack, by up to 2.5 Å: in charge +5 and +4, O185 and Al236; in charge +3, N286 and O185. The energies and levels of such a charge include that rearrangement. A cell of twice the area moves HSE06's energy of charge +4 by +0.24 eV, so the values aren't converged to better than that.", "HSE06": 5.4, "HISS": 5.35, "r²SCAN": 6.08}, {"member": "1.7 Å into the amorphous Al₂O₃ from interface 2, the N face, (000-1), of Al₀.₂₅Ga₀.₇₅N under Al₂O₃ (at O254, which was bonded to three Al)", "note": "In HSE06 the search found a lower electronic state for charge +3, whose energy is given without a relaxation of its own. In HSE06 these atoms have left their sites in the clean stack, by up to 1.9 Å: in charge +4 and +3, O193 and Al248; in charge +2, O193. The energies and levels of such a charge include that rearrangement. In HSE06's charge +4 the stack has rebonded well beyond the defect, and an atom over 5 Å away has moved by over 1 Å. Its energy and levels include that rearrangement. In HSE06's charge −1 one of the stack's own H atoms has left its bond (N1–H166), which makes another defect. Its energy and levels include that reaction. The starts as nitrite, in charge +5, lay too high to count or didn't keep that charge at the defect, in HSE06 too. A cell of twice the area moves HSE06's energy of charge +3 by +0.50 eV and +2 by +0.24 eV, so the values aren't converged to better than that. In HSE06's charge +4 the atoms that have moved or rebonded reach nearly or right across the cell, so that form may need its own periodic images. ", "HSE06": 4.74, "HISS": 4.46, "r²SCAN": 5.47}, {"member": "1.1 Å into the amorphous Al₂O₃ from interface 2, the N face, (000-1), of Al₀.₂₅Ga₀.₇₅N under Al₂O₃ (at O187, which was bonded to three Al)", "note": "In HSE06 these atoms have left their sites in the clean stack, by up to 1.6 Å: in charge +5, +4, +3 and +2, N286 and O216. The energies and levels of such a charge include that rearrangement. In HSE06's charge +5 the stack has rebonded well beyond the defect, and an atom over 5 Å away has moved by over 1 Å. Its energy and levels include that rearrangement. In HSE06's charge +5 and +4 two anions have bonded to each other as N₂: the added N and the nitride's own N11. In +5 that molecule is free (1.10 Å), and in +4 (1.17 Å) N11 keeps one of its three bonds to Ga. So those energies and levels include taking an N out of the nitride, and neither is nitrite.", "HSE06": 3.84, "HISS": 3.67, "r²SCAN": 4.55}], "agreement": {"margin": 0.05, "all methods": {"on_each_member's_sign": {"agree": 4, "disagree": 0}, "on_each_pair's_order": {"agree": 5, "disagree": 1}}, "HISS against HSE06": {"on_each_member's_sign": {"agree": 4, "disagree": 0}, "on_each_pair's_order": {"agree": 5, "disagree": 1}, "mean_difference": -0.238, "mean_absolute_difference_as_percent_of_the_mean_size": 5.3, "mean_absolute_difference_in_changes_between_members_as_percent_of_their_mean_size": 23.8}, "r²SCAN against HSE06": {"on_each_member's_sign": {"agree": 4, "disagree": 0}, "on_each_pair's_order": {"agree": 5, "disagree": 0, "too_close_to_tell": 1}, "mean_difference": 0.677, "mean_absolute_difference_as_percent_of_the_mean_size": 15.1, "mean_absolute_difference_in_changes_between_members_as_percent_of_their_mean_size": 8.2}}}, {"quantity": "the formation energy of charge 0, in eV, with atoms exchanged with their elements", "methods_and_checks": ["Plane-wave PAW DFT, with waves that fade out about a cutoff of 510 eV and end at 561, the one k-point (¼, ¼, ¼) and 0.01 eV of Gaussian smearing. The meta-GGA r²SCAN and the screened hybrid HSE06 each relaxed all the atoms, at a fixed lattice. Each cell is a periodic stack of 200 to 350 atoms or so, and a charge's images are corrected for in a model of layered dielectrics. Each charge has the lowest form that a search found near that site with the charge kept at the defect. Where a level lies outside the stack's gap, one of its charges is only metastable, and may lie several eV over a form that gives its carrier to the bands. A layer's band edges are calculated apart, in the same functional on a k-mesh, and lined up by the potential at its inner atoms. They are the bulk material's, and lack a thin layer's confinement, though a monolayer's are those of the lone sheet. A crystal's have r²SCAN's shift from spin–orbit coupling, which nothing else has, and a glass's lie in the tails of its bands. Against 10 measured levels of dangling bonds at Si and SiC under SiO₂, HSE06 was 0.58 eV off on average (28% of the gap). That failed our check, as it did no better between like cases than predicting no change. On Si its +1/0 levels were on average 0.31 eV too low (28%), and its 0/−1 levels 0.13 eV too high (12%). On SiC those of a C adatom over a second-layer C, which may not be the measured centre, were 2.01 eV too high (62%). On the hollow site, which was tried afterwards, its +1/0 level was 0.43 eV too low (13%), and its 0/−1 level 0.92 eV too high (28%). Against 46 measured levels of main-group defects in bulk crystals, placed in the middle of such stacks' channels, HSE06 gave a value for 43, and was 0.13 eV off on average (7% of the gap). That missed our marks, but beat predicting no change between like cases. Against 24 measured levels of transition metals placed likewise, HSE06 was 0.18 eV off on average (13% of the gap). That passed our check. Against 9 measured levels in insulators, which are less surely assigned, HSE06 gave a value for 7, and was 0.54 eV off on average (8% of the insulator's calculated gap), mostly too low. That missed our marks, but beat predicting no change between like cases. Against 36 measured valence offsets at insulators, HSE06 was 0.73 eV off on average (36% of their size), mostly too low. That missed our marks, but beat predicting no change between like cases. HSE06's isotropic hyperfine couplings were a median of 22% from 9 measured ones. That missed our marks, but beat predicting no change between like cases. On Al₂O₃ on Al₀.₂₅Ga₀.₇₅N(0001): The disorder of so small a cell leaves a built-in field of about 0.6 V/nm in the film, in HSE06, which shifts its levels with depth. The Al₂O₃ has partly ordered, following the crystal, with its O in five planes, so it is no true glass, though its band edges are taken as the glass's."], "members": [{"member": "4.5 Å into the amorphous Al₂O₃ from interface 2, the N face, (000-1), of Al₀.₂₅Ga₀.₇₅N under Al₂O₃ (at O263, which was bonded to three Al)", "note": "In HSE06 these atoms have left their sites in the clean stack, by up to 2.4 Å: in charge +5 and +4, N286 and O227; in charge +3 and +2, O239. The energies and levels of such a charge include that rearrangement.", "HSE06": 5.09, "HISS": 5.21, "r²SCAN": 5.05}, {"member": "2.9 Å into the amorphous Al₂O₃ from interface 2, the N face, (000-1), of Al₀.₂₅Ga₀.₇₅N under Al₂O₃ (at O184, which was bonded to three Al)", "note": "In HSE06 these atoms have left their sites in the clean stack, by up to 2.5 Å: in charge +5 and +4, O185 and Al236; in charge +3, N286 and O185. The energies and levels of such a charge include that rearrangement. A cell of twice the area moves HSE06's energy of charge +4 by +0.24 eV, so the values aren't converged to better than that.", "HSE06": 5.66, "HISS": 5.75, "r²SCAN": 5.62}, {"member": "1.7 Å into the amorphous Al₂O₃ from interface 2, the N face, (000-1), of Al₀.₂₅Ga₀.₇₅N under Al₂O₃ (at O254, which was bonded to three Al)", "note": "In HSE06 the search found a lower electronic state for charge +3, whose energy is given without a relaxation of its own. In HSE06 these atoms have left their sites in the clean stack, by up to 1.9 Å: in charge +4 and +3, O193 and Al248; in charge +2, O193. The energies and levels of such a charge include that rearrangement. In HSE06's charge +4 the stack has rebonded well beyond the defect, and an atom over 5 Å away has moved by over 1 Å. Its energy and levels include that rearrangement. In HSE06's charge −1 one of the stack's own H atoms has left its bond (N1–H166), which makes another defect. Its energy and levels include that reaction. The starts as nitrite, in charge +5, lay too high to count or didn't keep that charge at the defect, in HSE06 too. A cell of twice the area moves HSE06's energy of charge +3 by +0.50 eV and +2 by +0.24 eV, so the values aren't converged to better than that. In HSE06's charge +4 the atoms that have moved or rebonded reach nearly or right across the cell, so that form may need its own periodic images. ", "HSE06": 5.19, "HISS": 5.23, "r²SCAN": 5.16}, {"member": "1.1 Å into the amorphous Al₂O₃ from interface 2, the N face, (000-1), of Al₀.₂₅Ga₀.₇₅N under Al₂O₃ (at O187, which was bonded to three Al)", "note": "In HSE06 these atoms have left their sites in the clean stack, by up to 1.6 Å: in charge +5, +4, +3 and +2, N286 and O216. The energies and levels of such a charge include that rearrangement. In HSE06's charge +5 the stack has rebonded well beyond the defect, and an atom over 5 Å away has moved by over 1 Å. Its energy and levels include that rearrangement. In HSE06's charge +5 and +4 two anions have bonded to each other as N₂: the added N and the nitride's own N11. In +5 that molecule is free (1.10 Å), and in +4 (1.17 Å) N11 keeps one of its three bonds to Ga. So those energies and levels include taking an N out of the nitride, and neither is nitrite.", "HSE06": 4.77, "r²SCAN": 4.7}]}, {"quantity": "the formation energy of charge −1, in eV, with atoms exchanged with their elements and the Fermi level at the valence edge of Al₀.₂₅Ga₀.₇₅N", "methods_and_checks": ["Plane-wave PAW DFT, with waves that fade out about a cutoff of 510 eV and end at 561, the one k-point (¼, ¼, ¼) and 0.01 eV of Gaussian smearing. The meta-GGA r²SCAN and the screened hybrid HSE06 each relaxed all the atoms, at a fixed lattice. Each cell is a periodic stack of 200 to 350 atoms or so, and a charge's images are corrected for in a model of layered dielectrics. Each charge has the lowest form that a search found near that site with the charge kept at the defect. Where a level lies outside the stack's gap, one of its charges is only metastable, and may lie several eV over a form that gives its carrier to the bands. A layer's band edges are calculated apart, in the same functional on a k-mesh, and lined up by the potential at its inner atoms. They are the bulk material's, and lack a thin layer's confinement, though a monolayer's are those of the lone sheet. A crystal's have r²SCAN's shift from spin–orbit coupling, which nothing else has, and a glass's lie in the tails of its bands. Against 10 measured levels of dangling bonds at Si and SiC under SiO₂, HSE06 was 0.58 eV off on average (28% of the gap). That failed our check, as it did no better between like cases than predicting no change. On Si its +1/0 levels were on average 0.31 eV too low (28%), and its 0/−1 levels 0.13 eV too high (12%). On SiC those of a C adatom over a second-layer C, which may not be the measured centre, were 2.01 eV too high (62%). On the hollow site, which was tried afterwards, its +1/0 level was 0.43 eV too low (13%), and its 0/−1 level 0.92 eV too high (28%). Against 46 measured levels of main-group defects in bulk crystals, placed in the middle of such stacks' channels, HSE06 gave a value for 43, and was 0.13 eV off on average (7% of the gap). That missed our marks, but beat predicting no change between like cases. Against 24 measured levels of transition metals placed likewise, HSE06 was 0.18 eV off on average (13% of the gap). That passed our check. Against 9 measured levels in insulators, which are less surely assigned, HSE06 gave a value for 7, and was 0.54 eV off on average (8% of the insulator's calculated gap), mostly too low. That missed our marks, but beat predicting no change between like cases. Against 36 measured valence offsets at insulators, HSE06 was 0.73 eV off on average (36% of their size), mostly too low. That missed our marks, but beat predicting no change between like cases. HSE06's isotropic hyperfine couplings were a median of 22% from 9 measured ones. That missed our marks, but beat predicting no change between like cases. On Al₂O₃ on Al₀.₂₅Ga₀.₇₅N(0001): The disorder of so small a cell leaves a built-in field of about 0.6 V/nm in the film, in HSE06, which shifts its levels with depth. The Al₂O₃ has partly ordered, following the crystal, with its O in five planes, so it is no true glass, though its band edges are taken as the glass's."], "members": [{"member": "4.5 Å into the amorphous Al₂O₃ from interface 2, the N face, (000-1), of Al₀.₂₅Ga₀.₇₅N under Al₂O₃ (at O263, which was bonded to three Al)", "note": "In HSE06 these atoms have left their sites in the clean stack, by up to 2.4 Å: in charge +5 and +4, N286 and O227; in charge +3 and +2, O239. The energies and levels of such a charge include that rearrangement.", "HSE06": 7.01, "HISS": 7.65, "r²SCAN": 6.44}, {"member": "2.9 Å into the amorphous Al₂O₃ from interface 2, the N face, (000-1), of Al₀.₂₅Ga₀.₇₅N under Al₂O₃ (at O184, which was bonded to three Al)", "note": "In HSE06 these atoms have left their sites in the clean stack, by up to 2.5 Å: in charge +5 and +4, O185 and Al236; in charge +3, N286 and O185. The energies and levels of such a charge include that rearrangement. A cell of twice the area moves HSE06's energy of charge +4 by +0.24 eV, so the values aren't converged to better than that.", "HSE06": 7.57, "HISS": 8.16, "r²SCAN": 6.98}, {"member": "1.7 Å into the amorphous Al₂O₃ from interface 2, the N face, (000-1), of Al₀.₂₅Ga₀.₇₅N under Al₂O₃ (at O254, which was bonded to three Al)", "note": "In HSE06 the search found a lower electronic state for charge +3, whose energy is given without a relaxation of its own. In HSE06 these atoms have left their sites in the clean stack, by up to 1.9 Å: in charge +4 and +3, O193 and Al248; in charge +2, O193. The energies and levels of such a charge include that rearrangement. In HSE06's charge +4 the stack has rebonded well beyond the defect, and an atom over 5 Å away has moved by over 1 Å. Its energy and levels include that rearrangement. In HSE06's charge −1 one of the stack's own H atoms has left its bond (N1–H166), which makes another defect. Its energy and levels include that reaction. The starts as nitrite, in charge +5, lay too high to count or didn't keep that charge at the defect, in HSE06 too. A cell of twice the area moves HSE06's energy of charge +3 by +0.50 eV and +2 by +0.24 eV, so the values aren't converged to better than that. In HSE06's charge +4 the atoms that have moved or rebonded reach nearly or right across the cell, so that form may need its own periodic images. ", "HSE06": 6.53, "HISS": 7.07, "r²SCAN": 5.94}, {"member": "1.1 Å into the amorphous Al₂O₃ from interface 2, the N face, (000-1), of Al₀.₂₅Ga₀.₇₅N under Al₂O₃ (at O187, which was bonded to three Al)", "note": "In HSE06 these atoms have left their sites in the clean stack, by up to 1.6 Å: in charge +5, +4, +3 and +2, N286 and O216. The energies and levels of such a charge include that rearrangement. In HSE06's charge +5 the stack has rebonded well beyond the defect, and an atom over 5 Å away has moved by over 1 Å. Its energy and levels include that rearrangement. In HSE06's charge +5 and +4 two anions have bonded to each other as N₂: the added N and the nitride's own N11. In +5 that molecule is free (1.10 Å), and in +4 (1.17 Å) N11 keeps one of its three bonds to Ga. So those energies and levels include taking an N out of the nitride, and neither is nitrite.", "HSE06": 6.94, "HISS": 7.5, "r²SCAN": 6.36}], "agreement": {"margin": 0.05, "all methods": {"on_each_member's_sign": {"agree": 4, "disagree": 0}, "on_each_pair's_order": {"agree": 6, "disagree": 0}}, "HISS against HSE06": {"on_each_member's_sign": {"agree": 4, "disagree": 0}, "on_each_pair's_order": {"agree": 6, "disagree": 0}, "mean_difference": 0.583, "mean_absolute_difference_as_percent_of_the_mean_size": 8.3, "mean_absolute_difference_in_changes_between_members_as_percent_of_their_mean_size": 10.3}, "r²SCAN against HSE06": {"on_each_member's_sign": {"agree": 4, "disagree": 0}, "on_each_pair's_order": {"agree": 6, "disagree": 0}, "mean_difference": -0.582, "mean_absolute_difference_as_percent_of_the_mean_size": 8.3, "mean_absolute_difference_in_changes_between_members_as_percent_of_their_mean_size": 2.2}}}, {"quantity": "the level +2/0, in eV over the valence edge of Al₀.₂₅Ga₀.₇₅N", "methods_and_checks": ["Plane-wave PAW DFT, with waves that fade out about a cutoff of 510 eV and end at 561, the one k-point (¼, ¼, ¼) and 0.01 eV of Gaussian smearing. The meta-GGA r²SCAN and the screened hybrid HSE06 each relaxed all the atoms, at a fixed lattice. Each cell is a periodic stack of 200 to 350 atoms or so, and a charge's images are corrected for in a model of layered dielectrics. Each charge has the lowest form that a search found near that site with the charge kept at the defect. Where a level lies outside the stack's gap, one of its charges is only metastable, and may lie several eV over a form that gives its carrier to the bands. A layer's band edges are calculated apart, in the same functional on a k-mesh, and lined up by the potential at its inner atoms. They are the bulk material's, and lack a thin layer's confinement, though a monolayer's are those of the lone sheet. A crystal's have r²SCAN's shift from spin–orbit coupling, which nothing else has, and a glass's lie in the tails of its bands. Against 10 measured levels of dangling bonds at Si and SiC under SiO₂, HSE06 was 0.58 eV off on average (28% of the gap). That failed our check, as it did no better between like cases than predicting no change. On Si its +1/0 levels were on average 0.31 eV too low (28%), and its 0/−1 levels 0.13 eV too high (12%). On SiC those of a C adatom over a second-layer C, which may not be the measured centre, were 2.01 eV too high (62%). On the hollow site, which was tried afterwards, its +1/0 level was 0.43 eV too low (13%), and its 0/−1 level 0.92 eV too high (28%). Against 46 measured levels of main-group defects in bulk crystals, placed in the middle of such stacks' channels, HSE06 gave a value for 43, and was 0.13 eV off on average (7% of the gap). That missed our marks, but beat predicting no change between like cases. Against 24 measured levels of transition metals placed likewise, HSE06 was 0.18 eV off on average (13% of the gap). That passed our check. Against 9 measured levels in insulators, which are less surely assigned, HSE06 gave a value for 7, and was 0.54 eV off on average (8% of the insulator's calculated gap), mostly too low. That missed our marks, but beat predicting no change between like cases. Against 36 measured valence offsets at insulators, HSE06 was 0.73 eV off on average (36% of their size), mostly too low. That missed our marks, but beat predicting no change between like cases. HSE06's isotropic hyperfine couplings were a median of 22% from 9 measured ones. That missed our marks, but beat predicting no change between like cases. On Al₂O₃ on Al₀.₂₅Ga₀.₇₅N(0001): The disorder of so small a cell leaves a built-in field of about 0.6 V/nm in the film, in HSE06, which shifts its levels with depth. The Al₂O₃ has partly ordered, following the crystal, with its O in five planes, so it is no true glass, though its band edges are taken as the glass's."], "members": [{"member": "2.9 Å into the amorphous Al₂O₃ from interface 2, the N face, (000-1), of Al₀.₂₅Ga₀.₇₅N under Al₂O₃ (at O184, which was bonded to three Al)", "note": "In HSE06 these atoms have left their sites in the clean stack, by up to 2.5 Å: in charge +5 and +4, O185 and Al236; in charge +3, N286 and O185. The energies and levels of such a charge include that rearrangement. A cell of twice the area moves HSE06's energy of charge +4 by +0.24 eV, so the values aren't converged to better than that.", "HSE06": 0.93, "HISS": 1.29, "TASK": 0.13, "r²SCAN": 0.22}, {"member": "1.7 Å into the amorphous Al₂O₃ from interface 2, the N face, (000-1), of Al₀.₂₅Ga₀.₇₅N under Al₂O₃ (at O254, which was bonded to three Al)", "note": "In HSE06 the search found a lower electronic state for charge +3, whose energy is given without a relaxation of its own. In HSE06 these atoms have left their sites in the clean stack, by up to 1.9 Å: in charge +4 and +3, O193 and Al248; in charge +2, O193. The energies and levels of such a charge include that rearrangement. In HSE06's charge +4 the stack has rebonded well beyond the defect, and an atom over 5 Å away has moved by over 1 Å. Its energy and levels include that rearrangement. In HSE06's charge −1 one of the stack's own H atoms has left its bond (N1–H166), which makes another defect. Its energy and levels include that reaction. The starts as nitrite, in charge +5, lay too high to count or didn't keep that charge at the defect, in HSE06 too. A cell of twice the area moves HSE06's energy of charge +3 by +0.50 eV and +2 by +0.24 eV, so the values aren't converged to better than that. In HSE06's charge +4 the atoms that have moved or rebonded reach nearly or right across the cell, so that form may need its own periodic images. ", "HSE06": 0.8, "HISS": 1.16, "TASK": -0.01}, {"member": "1.1 Å into the amorphous Al₂O₃ from interface 2, the N face, (000-1), of Al₀.₂₅Ga₀.₇₅N under Al₂O₃ (at O187, which was bonded to three Al)", "note": "In HSE06 these atoms have left their sites in the clean stack, by up to 1.6 Å: in charge +5, +4, +3 and +2, N286 and O216. The energies and levels of such a charge include that rearrangement. In HSE06's charge +5 the stack has rebonded well beyond the defect, and an atom over 5 Å away has moved by over 1 Å. Its energy and levels include that rearrangement. In HSE06's charge +5 and +4 two anions have bonded to each other as N₂: the added N and the nitride's own N11. In +5 that molecule is free (1.10 Å), and in +4 (1.17 Å) N11 keeps one of its three bonds to Ga. So those energies and levels include taking an N out of the nitride, and neither is nitrite.", "HSE06": 0.97, "HISS": 1.36, "TASK": -0.04, "r²SCAN": 0.23}]}]}